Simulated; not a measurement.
{"formula": "Ti5VN3", "space_group": "Cmmm", "property": "magnetic ground state among collinear orders", "method": {"name": "r²SCAN", "program": "dft", "known_error": "On metals of V to Ni other than oxides and halides in our tests, it told rightly whether a magnet has a net moment or is an antiferromagnet in 82 of 96, made strong magnets' net moments 14% too large on average, and gave moments to 13 of 22 that have no magnetic order. Its competing phases and elements may have used any of our builds. Put on one zero, their energies agreed within 0.13 meV per atom in nine of ten, but about one magnetic run in fifty ended in another state."}, "notes": ["The moments are spins alone, and a site's is that within a sphere whose radius is about 0.4 of its atom's shortest bond.", "A label such as Ti3 counts that element's sites, in the structure's order.", "Plain r²SCAN's moments in the antiferromagnetic metals that we tested were about right where the measured ones are large, but 1 to 2 μB too high where those are about 2 μB or less. Plain r²SCAN also gives moments, small or large, to many metals that have no magnetic order."], "caution": "Some of these results are doubtful; see the notes after them.", "values": {"magnetic_order": "antiferromagnetic", "kind_of_order_is_decided_in_this_method": true, "net_moment_μB_per_formula_unit": 0.0, "site_moments_μB": {"Ti3": [0.07, -0.07], "V": [0.58, -0.58]}, "list_of_orders": [{"order": "the ground state's order (spins opposed in none of the V–V pairs at 3.01 Å, all at 4.03 Å, all at 6.97 Å and half at 7.16 Å)", "energy_meV_per_magnetic_atom": -10.3}, {"order": "spins opposed in none of the V–V pairs at 3.01 Å, all at 4.03 Å, none at 6.97 Å and all at 7.16 Å", "energy_meV_per_magnetic_atom": -7.9}, {"order": "spins opposed in none of the V–V pairs at 3.01 Å, all at 4.03 Å, none at 6.97 Å and none at 7.16 Å", "energy_meV_per_magnetic_atom": -7.4}, {"order": "spins opposed in half of the V–V pairs at 3.01 Å, all at 4.03 Å, none at 6.97 Å and all at 7.16 Å", "energy_meV_per_magnetic_atom": -4.8}, {"order": "parallel spins", "energy_meV_per_magnetic_atom": 0}]}, "structure": {"cell": {"a": 6.966, "b": 20.568, "c": 3.01}, "sites": [["Ti", "4g", 0.2974, 0, 0], ["Ti", "4j", 0, 0.0677, 0.5], ["Ti", "4j", 0, 0.2668, 0.5], ["Ti", "8p", 0.2054, 0.1648, 0], ["V", "4j", 0, 0.4021, 0.5], ["N", "2a", 0, 0, 0], ["N", "2c", 0.5, 0, 0.5], ["N", "4i", 0, 0.3358, 0], ["N", "4j", 0, 0.167, 0.5]], "relaxed_in": "r²SCAN", "starting_structure": "a calculated one from the Alexandria database"}, "ground_state": {"method": "r²SCAN", "program": "dft", "energy_above_hull_meV_per_atom": 40}, "notes_on_the_results": {"notes": ["By their coarse meshes of k-points, the list's energies can be several meV off.", "Spins are parallel out to 3.01 Å, and opposed in all of the V–V pairs at 4.03 Å and in all at 5.03 Å. The spins form (110) layers 1.3 to 5.3 Å apart, two up and two down. The pairs that N bridges at over 140° are V–N–V at 4.03 Å (180°), all opposed.", "This is the lowest state found from 15 collinear starts. The list's distances and energies, per V, are from rougher runs with fewer k-points, on the structure relaxed from parallel spins. With the two compared states relaxed and with the full k-points, this state lies 10.4 meV per V below parallel spins. The list leaves out further states, from −2.9 up.", "In its magnetic order, a distortion strains the crystal by up to 0.4% and shifts atoms by up to 0.04 Å, which is averaged out in the structure that is given."]}}